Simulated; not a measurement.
{"formula": "Dy2Co3Si5", "space_group": "Ibam", "property": "orbital make-up of the electronic states", "method": {"name": "r²SCAN, with Löwdin's projections of the states", "program": "our DFT code", "known_error": "In our tests on 61 crystals, our DFT code and VASP agreed within 0.05 eV on a centre and 1 point on a share nine times in ten, but another choice of orbitals often changes a share by 10 to 60% of itself, and typically moves a centre by 0.1 eV, or by 0.3 for an early metal's d and 0.7 for a metal's p."}, "notes": ["Our DFT code projects the states on free atoms' orbitals, made orthogonal by Löwdin's method, and our own script averages over energy, so counts and shares are approximate.", "A shell's centre is the mean energy of the middle 80% of its filled states, over all its element's atoms, and its marks are the means around their 10% and 90% points. Its count includes its share of the bonds, so a formally empty shell has one too.", "Energies are from the Fermi level, and states are counted down to −12 eV, or −17 for Dy 5d and Si 3p. A shell may have gaps between its marks, so its centre is a mean and needn't be a level. Weight in a distant band can pull a mark far out, and the centre too.", "Densities of states are of both spins, and are converged to about 5%, except beside narrow peaks and in dips. Those at the Fermi level are averaged over about 0.1 eV, so beside a steep edge they take in its tail.", "The rest of the states lies in shells that aren't named, such as most elements' outer s, or in no orbital, as between the atoms. Most metals' empty p shells aren't projected on, so their neighbours' counts and shares take in part of that weight.", "The d shell of Dy is wide enough to take in part of the neighbours' states, so its weight in the filled states and at the Fermi level can be too high.", "The remaining notes are on the crystal's structure and ground state.", "Dy is calculated as trivalent, with its 4f electrons held in the core, so their moment and levels are left out. Its PAW file is pslibrary's, regenerated with an added f projector that was set by agreement with VASP.", "r²SCAN can give a metal moments that are too large, or that the real one lacks, and can choose the wrong order."], "structure": {"cell": {"a": 9.438, "b": 11.209, "c": 5.519}, "sites": [["Dy", "8j", 0.234, 0.3663, 0], ["Co", "4a", 0, 0, 0.25], ["Co", "8j", 0.1089, 0.6379, 0], ["Si", "4b", 0.5, 0, 0.25], ["Si", "8g", 0, 0.2278, 0.25], ["Si", "8j", 0.1569, 0.1006, 0]], "relaxed_in": "r²SCAN", "starting_structure": "a calculated one from the Materials Project"}, "values": {"filled_shells": {"Dy 5d": {"electrons_per_atom": 2.4, "centre_eV": -3.13, "lower_mark_eV": -8.3, "upper_mark_eV": -0.6}, "Co 3d": {"electrons_per_atom": 8.0, "centre_eV": -1.89, "lower_mark_eV": -3.8, "upper_mark_eV": -0.7}, "Si 3p": {"electrons_per_atom": 2.8, "centre_eV": -3.91, "lower_mark_eV": -8.1, "upper_mark_eV": -1.1}}, "states_at_the_fermi_level_per_eV_per_atom": 0.46, "mean_states_per_eV_per_atom_in_ranges_from_the_fermi_level": {"−1.5 to 0 eV": 0.91, "−0.3 to 0 eV": 0.51, "0 to 0.3 eV": 0.41, "0 to 1.5 eV": 0.3}, "shares_at_the_fermi_level_percent": {"Co 3d": 47, "Si 3p": 24, "Dy 5d": 20, "the rest": 9}, "states_at_the_fermi_level_per_eV_per_atom_of_its_element": {"Dy 5d": 0.46, "Co 3d": 0.72, "Si 3p": 0.22}}, "ground_state": {"method": "r²SCAN", "program": "our DFT code", "energy_above_hull_meV_per_atom": 0, "magnetic_order_without_4f_moments": "ferromagnetic"}, "notes_on_the_results": {"notes": ["Within 1.5 eV of the Fermi level the density of states, per eV and atom and averaged over about 0.1 eV, is highest (1.88) at −1.45 eV. It stays above half of that from −1.78 to −0.93 eV, which reaches beyond those 1.5 eV. Within 1.5 eV of the Fermi level it is lowest (0.21) at +0.50 eV."]}, "run_times": {"this_property": ["Our DFT code, r²SCAN single point with density of states (20 atoms, 8×8×8 k-mesh, 14×14×14 k-mesh for the density of states, spin-polarised): 3.6 min on 16 vCPUs (AMD EPYC)."]}}